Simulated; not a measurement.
{"material": "amorphous In₅₀Hf₂₈Ga₂₂ oxide", "family": "amorphous oxide semiconductors", "design": {"base": "In", "second": "Hf", "second_percent": 28, "third": "Ga", "third_percent": 22, "fourth": null, "fourth_percent": 0}, "nominal_atomic_percent": {"Ga": 8.33, "Hf": 10.61, "In": 18.94, "O": 62.12}, "method": "The learned potential PET-MAD-S 1.6 cooled 6 melts of about 101 atoms (starting temperature 3900 to 4500 K) at 86 to 98 K/ps, with its pressure corrected to DFT's, to 45% of their starting temperature, and then to 300 K in a few ps. r²SCAN+rVV10 then relaxed each glass's atoms and volume at 0 K. Springs kept the hot anions from pairing. So fast a quench leaves more disorder than a real glass has, and the composition may really crystallise or unmix. VASP then calculated the cells in r²SCAN+rVV10 at one k-point, without spin. A cell counts as relaxed if no force is over 0.15 eV/Å. A learned potential proposes how the ions follow a strain or a field, and directions in which it slides are pinned. That can leave one cell's modulus a fifth too high. The moduli are Voigt's averages, an upper bound. Neighbours are counted within 1.32 times the cation's usual distance to its three nearest anions, and their means are over the cations. The mean bond length averages each kind of bond's median. The formation energy is from the elements' crystals and molecules, whose runs had their own cutoff and k-meshes, with no correction. The electrons' responses are plain r²SCAN's. The spectrum is of independent electrons on a finer mesh, with the empty bands raised by HSE06's shift. Tauc's line is fitted where α is 30,000 to 200,000 per cm, and no gap is given where it ends well below the cells' lowest transitions. The index is at 633 nm, from ε∞ in a finite field, with that spectrum's dispersion.", "check_against_measurements": {"summary": "Against measurements on dense films and bulk glasses of oxides and oxynitrides, this method's mean error, and its root-mean-square error in a change, were: density 1% low and 5% (45 cases); Young's modulus 18% low and 21% (29 cases); index 1% high and 3% (34 cases); dielectric constant κ 3% low and 37% (76 cases); Tauc gap 13% low and 23% (31 cases, and 1 with no value). Over amorphous materials of all sorts, they were 1% high and 2% for 50 bond lengths, and 1% high and 13% for 53 coordination numbers. No formation energy or thermal conductivity was compared.", "properties": {"density": {"bar": "met", "least_change_taken_as_resolved": "12%"}, "Young's modulus": {"bar": "missed, with an error in a change of 21% (23% among films), against a bar of 11% and 64% for predicting no change", "least_change_taken_as_resolved": "26%"}, "refractive index": {"bar": "missed, with an error in a change of 4.1% among films, against a bar of 3.5% and 19% for predicting no change", "least_change_taken_as_resolved": "7%"}, "dielectric constant κ": {"bar": "missed, with an error in a change of 37% (45% among films), against a bar of 15% and 90% for predicting no change", "least_change_taken_as_resolved": "57%"}, "mean bond length": {"bar": "missed, with an error in a change of 2.7% among films, against a bar of 2% and 22% for predicting no change", "least_change_taken_as_resolved": "4%"}, "mean coordination number": {"bar": "missed, with an error in a change of 13% (15% among films), against a bar of 10% and 69% for predicting no change", "least_change_taken_as_resolved": "17%"}}}, "density_g_per_cm3": {"mean": 7.281, "standard_error": 0.065, "cells": 6}, "youngs_modulus_gpa": {"mean": 110.959, "standard_error": 3.837, "cells": 6}, "refractive_index": {"mean": 2.037, "standard_error": 0.012, "cells": 4}, "static_dielectric_constant": {"mean": 15.412, "standard_error": 0.306, "cells": 4}, "mean_coordination": {"mean": 5.539, "standard_error": 0.064, "cells": 6}, "mean_bond_length_angstrom": {"mean": 2.087, "standard_error": 0.004, "cells": 6}, "formation_energy_ev_per_atom": {"mean": -2.412, "standard_error": 0.009, "cells": 6}, "reuss_lower_bound_on_youngs_modulus_gpa": 97.439, "neighbours": {"Ga": {"O": {"number": 4.706, "median_distance_angstrom": 1.902}}, "Hf": {"O": {"number": 6.328, "median_distance_angstrom": 2.109}}, "In": {"O": {"number": 5.47, "median_distance_angstrom": 2.142}}, "O": {"Ga": {"number": 0.637, "median_distance_angstrom": 1.902}, "Hf": {"number": 1.074, "median_distance_angstrom": 2.109}, "In": {"number": 1.668, "median_distance_angstrom": 2.142}}}, "notes_on_the_results": {"remarks": ["HSE06's highest filled and lowest empty levels at Γ, which may be a defect's, lie 3.34, 3.09, 3.04, 3.09 eV apart in the cells. It puts the six levels on each side of the gap 1.11 eV further apart, on average, than r²SCAN does.", "No Tauc gap is given, since the fitted line ends below the cells' lowest transitions.", "The cells' own indices are 2.049, 2.052, 2.046, 2.002, and those cells' mean density is 7.212 g/cm³."]}, "run_times": ["melt and quench on the learned potential PET-MAD-S 1.6 (with VASP's single points, to correct its pressure), 6 runs (98 to 103 atoms): 2,809 to 4,683 s each on 16 vCPUs (AMD EPYC, Intel Xeon).", "r²SCAN+rVV10 relaxation in VASP, 6 runs (98 to 103 atoms): 767 to 9,042 s each on 16 vCPUs (AMD EPYC, Intel Xeon).", "r²SCAN response to a field in VASP, 4 runs (98 to 103 atoms): 1,336 to 3,110 s each on 16 vCPUs (AMD EPYC, Intel Xeon).", "r²SCAN+rVV10 force constants in VASP, 4 runs (98 to 103 atoms): 1,822 to 1,967 s each on 16 vCPUs (AMD EPYC, Intel Xeon).", "r²SCAN+rVV10 elastic constants in VASP, 6 runs (98 to 103 atoms): 2,915 to 9,835 s each on 16 vCPUs (AMD EPYC).", "HSE06 levels in VASP, 4 runs (98 to 103 atoms): 222 to 348 s each on 16 vCPUs (AMD EPYC).", "r²SCAN optical spectrum in VASP, 4 runs (98 to 103 atoms): 1,993 to 2,462 s each on 16 vCPUs (AMD EPYC)."]}